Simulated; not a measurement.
{"material": "amorphous Zn₇₁Mg₂₉ oxide", "family": "amorphous oxide semiconductors", "design": {"base": "Zn", "second": "Mg", "second_percent": 29, "third": null, "third_percent": 0, "fourth": null, "fourth_percent": 0}, "nominal_atomic_percent": {"Mg": 14.5, "O": 50.0, "Zn": 35.5}, "method": "One cell of this glass, which learned potentials quenched from the melt and DFT then relaxed. One cell's values scatter about the glass's. Springs kept the hot anions from pairing. So fast a quench leaves more disorder than a real glass has, and the composition may really crystallise or unmix. VASP then calculated the cells in r²SCAN+rVV10 at one k-point, without spin. A cell counts as relaxed if no force is over 0.15 eV/Å. A learned potential proposes how the ions follow a strain or a field, and directions in which it slides are pinned. That can leave one cell's modulus a fifth too high. The moduli are Voigt's averages, an upper bound. Neighbours are counted within 1.32 times the cation's usual distance to its three nearest anions, and their means are over the cations. The mean bond length averages each kind of bond's median. The formation energy is from the elements' crystals and molecules, whose runs had their own cutoff and k-meshes, with no correction. The electrons' responses are plain r²SCAN's. ε∞ is from our DFT code, by perturbation theory on a 3×3×3 mesh, with the cells as VASP had relaxed them. The ions' part of κ is VASP's, with Born charges from a finite field at one k-point. The spectrum is VASP's, of independent electrons on a 3×3×3 mesh, with the empty bands raised by HSE06's shift. Tauc's line is fitted where α is 30,000 to 200,000 per cm, and no gap is given where it ends well below the cells' lowest transitions. The index is at 633 nm, from our DFT code's ε∞, with that spectrum's dispersion.", "check_against_measurements": {"summary": "Against measurements on dense films and bulk glasses of oxides and oxynitrides, this method's mean error, and its root-mean-square error in a change, were: density 1% low and 5% (45 cases); Young's modulus 18% low and 21% (29 cases); index 1% high and 3% (34 cases); dielectric constant κ 3% low and 37% (76 cases); Tauc gap 13% low and 23% (31 cases, and 1 with no value). Over amorphous materials of all sorts, they were 1% high and 2% for 50 bond lengths, and 1% high and 13% for 53 coordination numbers. No formation energy or thermal conductivity was compared. Those cases had ε∞ from VASP's finite field at one k-point, so the index and κ with our DFT code's ε∞ haven't been compared with measurements.", "properties": {"density": {"bar": "met", "least_change_taken_as_resolved": "12%"}, "Young's modulus": {"bar": "missed, with an error in a change of 21% (23% among films), against a bar of 11% and 64% for predicting no change", "least_change_taken_as_resolved": "26%"}, "refractive index": {"bar": "missed, with an error in a change of 4.1% among films, against a bar of 3.5% and 19% for predicting no change", "least_change_taken_as_resolved": "7%"}, "dielectric constant κ": {"bar": "missed, with an error in a change of 37% (45% among films), against a bar of 15% and 90% for predicting no change", "least_change_taken_as_resolved": "57%"}, "mean bond length": {"bar": "missed, with an error in a change of 2.7% among films, against a bar of 2% and 22% for predicting no change", "least_change_taken_as_resolved": "4%"}, "mean coordination number": {"bar": "missed, with an error in a change of 13% (15% among films), against a bar of 10% and 69% for predicting no change", "least_change_taken_as_resolved": "17%"}}}, "atoms_in_the_cell": {"Mg": 15, "O": 51, "Zn": 36}, "density_g_per_cm3": 4.8, "youngs_modulus_gpa": 97.858, "mean_coordination": 4.137, "mean_bond_length_angstrom": 1.988, "formation_energy_ev_per_atom": -1.904, "static_dielectric_constant": 12.769, "refractive_index": 1.991, "bulk_modulus_gpa": 89.511, "shear_modulus_gpa": 37.129, "electronic_dielectric_constant": 3.779, "hse06_gap_between_levels_at_gamma_ev": 2.793, "failures": [], "structure_from_the_learned_potential": {"cubic_cell_side_angstrom": 10.741, "positions_angstrom": {"Mg": [[9.473, 2.394, 9.584], [3.837, 0.111, 10.543], [0.923, 1.369, 3.976], [7.998, 1.821, 4.6], [3.447, 3.63, 2.897], [9.212, 9.844, 3.59], [1.009, 4.239, 1.701], [1.289, 2.947, 7.272], [1.289, 6.937, 10.488], [8.193, 3.95, 7.54], [6.538, 3.341, 2.23], [9.092, 5.084, 0.573], [4.922, 3.441, 7.968], [3.436, 8.281, 6.478], [10.668, 7.06, 2.506]], "O": [[8.411, 8.535, 9.734], [0.983, 6.442, 8.623], [6.293, 7.073, 8.789], [10.435, 3.079, 0.49], [4.863, 7.677, 2.633], [6.263, 4.679, 7.024], [6.315, 2.756, 4.073], [1.26, 0.484, 2.143], [5.312, 1.882, 6.747], [4.632, 1.523, 9.451], [3.179, 9.818, 4.59], [1.275, 4.592, 6.158], [9.661, 0.58, 10.422], [1.687, 7.563, 5.757], [2.297, 5.251, 3.093], [5.067, 4.606, 2.176], [3.218, 1.95, 3.962], [0.098, 5.892, 0.964], [5.942, 10.654, 4.297], [7.035, 9.658, 1.319], [6.729, 1.761, 1.128], [1.633, 8.054, 2.572], [8.728, 0.936, 2.941], [8.342, 4.03, 2.077], [10.191, 6.095, 4.138], [0.06, 9.57, 7.728], [0.974, 8.896, 10.339], [2.907, 3.588, 8.221], [7.418, 6.381, 0.987], [5.326, 8.113, 5.868], [3.126, 9.994, 7.493], [2.707, 3.409, 0.957], [8.643, 3.627, 5.434], [9.724, 8.718, 2.034], [2.047, 0.845, 9.933], [1.063, 1.468, 6.067], [0.156, 10.271, 4.511], [8.456, 0.676, 6.071], [8.28, 8.768, 4.872], [10.243, 3.311, 8.036], [3.758, 6.739, 7.697], [0.263, 3.129, 3.382], [4.36, 10.629, 1.633], [5.409, 4.189, 9.867], [3.218, 6.516, 0.205], [7.651, 2.444, 8.787], [7.145, 5.925, 4.281], [8.564, 5.141, 9.365], [6.424, 10.16, 7.701], [9.362, 6.564, 7.019], [4.725, 9.115, 10.05]], "Zn": [[6.553, 4.287, 5.191], [3.117, 6.829, 2.24], [4.962, 8.916, 4.14], [1.435, 8.876, 4.323], [0.297, 7.689, 7.152], [4.693, 0.362, 7.837], [5.219, 8.868, 1.175], [5.653, 6.543, 6.953], [10.248, 0.052, 6.297], [9.963, 9.61, 9.538], [6.115, 0.383, 2.431], [4.937, 1.57, 4.878], [0.708, 1.347, 0.495], [8.252, 0.419, 0.975], [6.663, 5.61, 10.066], [10.376, 5.171, 8.366], [6.916, 9.566, 5.876], [1.692, 10.005, 8.822], [2.394, 5.425, 7.666], [8.224, 8.146, 0.962], [8.669, 7.003, 5.227], [6.241, 2.361, 10.139], [2.526, 0.301, 5.953], [10.543, 3.881, 5.146], [4.208, 7.335, 9.46], [8.313, 7.031, 8.536], [2.936, 2.633, 9.915], [3.082, 0.283, 2.917], [6.549, 9.044, 9.242], [6.207, 6.218, 2.587], [0.765, 9.469, 1.454], [7.238, 1.177, 7.433], [8.724, 4.9, 3.693], [4.081, 4.766, 0.449], [1.479, 5.9, 4.717], [9.558, 2.503, 2.184]]}}, "structure_relaxed_by_dft": {"cubic_cell_side_angstrom": 10.693, "positions_angstrom": {"Mg": [[9.407, 2.411, 9.548], [3.761, 0.113, 10.495], [0.928, 1.373, 3.889], [7.887, 1.754, 4.566], [3.426, 3.603, 2.909], [9.205, 9.8, 3.578], [0.99, 4.24, 1.721], [1.34, 2.899, 7.344], [1.292, 6.917, 10.437], [8.142, 3.967, 7.502], [6.514, 3.349, 2.215], [9.054, 5.062, 0.585], [4.92, 3.441, 7.941], [3.428, 8.272, 6.398], [10.613, 7.07, 2.467]], "O": [[8.394, 8.494, 9.689], [0.981, 6.426, 8.586], [6.261, 7.055, 8.777], [10.37, 3.104, 0.49], [4.855, 7.637, 2.625], [6.239, 4.672, 6.996], [6.246, 2.741, 4.039], [1.274, 0.513, 2.091], [5.287, 1.88, 6.726], [4.611, 1.503, 9.429], [3.18, 9.745, 4.581], [1.265, 4.525, 6.167], [9.63, 0.601, 10.356], [1.681, 7.502, 5.726], [2.274, 5.211, 3.094], [5.034, 4.593, 2.188], [3.146, 1.911, 3.973], [0.1, 5.887, 0.955], [5.945, 10.639, 4.266], [6.959, 9.612, 1.213], [6.744, 1.765, 1.133], [1.636, 8.038, 2.519], [8.688, 0.906, 2.929], [8.308, 4.031, 2.098], [10.144, 6.149, 4.095], [0.047, 9.527, 7.664], [1.001, 8.872, 10.263], [2.933, 3.601, 8.214], [7.39, 6.346, 0.985], [5.34, 8.109, 5.848], [3.089, 9.988, 7.4], [2.682, 3.386, 0.982], [8.595, 3.539, 5.432], [9.682, 8.727, 1.995], [2.01, 0.889, 9.813], [0.992, 1.545, 6.008], [0.204, 10.243, 4.475], [8.387, 0.64, 6.037], [8.257, 8.741, 4.843], [10.211, 3.267, 7.994], [3.747, 6.728, 7.617], [0.217, 3.13, 3.392], [4.33, 10.591, 1.613], [5.373, 4.159, 9.84], [3.206, 6.504, 0.203], [7.604, 2.467, 8.744], [7.159, 5.865, 4.271], [8.536, 5.097, 9.331], [6.411, 10.124, 7.714], [9.306, 6.489, 6.99], [4.639, 9.097, 9.977]], "Zn": [[6.513, 4.26, 5.162], [3.108, 6.781, 2.256], [5.003, 8.888, 4.112], [1.433, 8.794, 4.293], [0.286, 7.641, 7.105], [4.668, 0.341, 7.816], [5.135, 8.805, 1.144], [5.651, 6.536, 6.918], [10.188, 0.058, 6.252], [9.927, 9.582, 9.48], [6.095, 0.377, 2.388], [4.885, 1.554, 4.868], [0.717, 1.4, 0.462], [8.236, 0.383, 0.953], [6.629, 5.575, 10.026], [10.351, 5.131, 8.327], [6.929, 9.541, 5.896], [1.688, 9.96, 8.737], [2.389, 5.417, 7.597], [8.181, 8.105, 0.954], [8.621, 6.966, 5.198], [6.214, 2.334, 10.11], [2.465, 0.342, 5.87], [10.527, 3.551, 5.308], [4.172, 7.31, 9.383], [8.283, 6.993, 8.51], [2.968, 2.648, 9.899], [3.066, 0.218, 2.923], [6.522, 9.026, 9.269], [6.213, 6.187, 2.603], [0.778, 9.461, 1.411], [7.206, 1.186, 7.416], [8.803, 4.802, 3.757], [4.059, 4.766, 0.465], [1.367, 5.807, 4.707], [9.486, 2.483, 2.167]]}}, "run_times": ["r²SCAN response to a field in our DFT code, 4 runs (98 to 102 atoms): 24 to 31 s each on one H100."]}